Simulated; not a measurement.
{"formula": "RaYb2F8", "space_group": "C2/m", "property": "orbital make-up of the electronic states", "method": {"name": "r²SCAN, with Löwdin's projections of the states", "program": "our DFT code", "known_error": "In our tests on 61 crystals, our DFT code and VASP agreed within 0.05 eV on a centre and 1 point on a share nine times in ten, but another choice of orbitals often changes a share by 10 to 60% of itself, and typically moves a centre by 0.1 eV, or by 0.3 for an early metal's d and 0.7 for a metal's p."}, "notes": ["Our DFT code projects the states on free atoms' orbitals, made orthogonal by Löwdin's method, and our own script averages over energy, so counts and shares are approximate.", "A shell's centre is the mean energy of the middle 80% of its filled states, over all its element's atoms, and its marks are the means around their 10% and 90% points. Its count includes its share of the bonds, so a formally empty shell has one too.", "What a shell has below the lowest energy that is counted, as in the 2s bands of N, O and F, is left out, so its count can be short.", "Energies are from the valence-band top, and states are counted down to −12 eV. A shell may have gaps between its marks, so its centre is a mean and needn't be a level. Weight in a distant band can pull a mark far out, and the centre too.", "The shares of the highest filled and the lowest empty state are means over any states that are degenerate with them. Those within 0.3 eV can differ, since a flatter band nearby can outweigh that state.", "The rest of the states lies in shells that aren't named, such as most elements' outer s, or in no orbital, as between the atoms. Most metals' empty p shells aren't projected on, so their neighbours' counts and shares take in part of that weight.", "The empty d shell of Ra is projected on for the shares, and not for the counts.", "The d shells of Ra and Yb are wide enough to take in part of the neighbours' states, so their weight in the filled states can be too high.", "These states are calculated without spin–orbit coupling, which would split Yb 4f.", "The remaining notes are on the crystal's structure and ground state.", "One compound that might be among its lowest competing phases, Ra₄Yb₃F₁₇ (structure by analogy, space group P1, with 48 atoms in its primitive cell), went uncalculated, so the energy above the hull may be too low.", "Nearly all the compounds of Ra from which the hull is built are copies of like elements' compounds, so a missing competing phase is likelier than usual.", "r²SCAN binds trivalent Yb too weakly, by about 0.6 eV for each Yb atom beyond its usual error, and divalent YbCl₂ by 0.4, in our tests against measurement. It also puts Yb's filled 4f levels too high, which narrows the gap of a compound of divalent Yb or closes it.", "Beside the open 4f shell of trivalent Ce, Eu or Yb, the gap in r²SCAN usually opens at the 4f levels, and was 4 to 8 times too narrow in our tests on five oxides.", "With spin–orbit coupling a gap in r²SCAN is usually too narrow, so it needn't be nearer the real one than the gap without.", "r²SCAN can choose the wrong magnetic order, or give one to a crystal that really has none."], "caution": "The crystal's structure or ground state is in some doubt; see the notes after the results.", "structure": {"cell": {"a": 6.926, "b": 10.541, "c": 4.273, "beta": 98.36}, "sites": [["Ra", "2a", 0, 0, 0], ["Yb", "4h", 0, 0.3254, 0.5], ["F", "4g", 0, 0.2678, 0], ["F", "4i", 0.3981, 0, 0.2339], ["F", "8j", 0.1873, 0.1433, 0.5594]], "relaxed_in": "r²SCAN", "starting_structure": "a guess, made by putting other elements into another crystal's structure, with its cell estimated from like compounds, by learned potentials and a fit to DFT's volumes"}, "values": {"filled_shells": {"Yb 5d": {"electrons_per_atom": 0.9, "centre_eV": -3.73, "lower_mark_eV": -5.2, "upper_mark_eV": -2.6}, "Yb 4f": {"electrons_per_atom": 13.0, "centre_eV": -1.07, "lower_mark_eV": -2.3, "upper_mark_eV": -0.1}, "F 2p": {"electrons_per_atom": 5.6, "centre_eV": -2.85, "lower_mark_eV": -4.1, "upper_mark_eV": -1.7}}, "shares_within_0.3_eV_of_the_valence_band_top_percent": {"Yb 4f": 95, "F 2p": 4}, "shares_within_0.3_eV_of_the_conduction_band_bottom_percent": {"Yb 4f": 95, "F 2p": 4, "the rest": 1}, "shares_of_the_highest_filled_state_percent": {"Yb 4f": 90, "F 2p": 9, "the rest": 1}, "shares_of_the_lowest_empty_state_percent": {"Yb 4f": 96, "F 2p": 3, "the rest": 1}, "other_spins_edge_below_the_valence_band_top_eV": 0.94, "other_spins_edge_above_the_conduction_band_bottom_eV": 5.42, "top_and_bottom_have_opposite_spins": false}, "ground_state": {"method": "r²SCAN", "program": "our DFT code", "energy_above_hull_meV_per_atom": 0, "magnetic_order": "ferromagnetic", "kind_of_order_is_decided_in_this_method": false}, "notes_on_the_results": {"notes": ["The remaining notes are on the crystal's structure and ground state.", "The magnetic order is undecided, since the lowest states are too close to rank with confidence."]}, "run_times": {"this_property": ["Our DFT code, r²SCAN single point with density of states, 2 runs (11 atoms, 150 k-points, 1,300-point k-mesh for the density of states, spin-polarised): 1.7 to 1.9 min each on 16 vCPUs (Intel Xeon).", "Of these, the runs added for the analysis of the shells (methods run: r²SCAN) used 27 vCPU-minutes.", "Of these, the runs added for the analysis of the band edges (methods run: r²SCAN) used 31 vCPU-minutes.", "A calculation may also rest on runs that weren't added for it."]}}